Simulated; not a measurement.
{"formula": "Hf3Ni2Zn9", "space_group": "Immm", "property": "optical response and colour of a metal", "method": {"name": "r²SCAN", "program": "dft", "known_error": "In our tests on 21 metals, its reflectance near 633 nm missed the measured one by 4 percentage points in the median, but by 19 to 28 in copper, TiN and AuAl₂, and in an earlier test by 38 in VN."}, "notes": ["The spectrum is that of independent particles, without local fields or spin–orbit coupling. The free electrons' damping isn't calculated, but taken as 0.1 eV. The transitions between bands are smeared by 0.1 eV, and their lifetimes, which would smooth peaks and dips, are left out.", "A reflectance is a flat surface's at normal incidence, and the colour is that of its mirror reflection in daylight. They and ε are means over polarisations. The film is free-standing and has that mean ε, and the sunlight is AM1.5G. The sphere is far smaller than the wavelength, and a value for a range is a mean over photon energy.", "The lowest plasmon is taken as the first energy at which ε₁ rises through zero with an ε₂ under 2, or under 5 if that zero is sharp. The strongest peak of energy loss can lie far higher. Over 8 eV ε₁ often grazes zero, so the plasmon can be many eV wide, and another zero could have counted. Its energy hasn't been tested against measurement."], "structure": {"cell": {"a": 4.166, "b": 9.122, "c": 10.994}, "sites": [["Hf", "2a", 0, 0, 0], ["Hf", "4i", 0, 0, 0.2946], ["Ni", "4h", 0, 0.1491, 0.5], ["Zn", "2d", 0.5, 0, 0.5], ["Zn", "8l", 0, 0.2777, 0.1368], ["Zn", "8l", 0, 0.3659, 0.3618]], "relaxed_in": "r²SCAN", "starting_structure": "a calculated one from the Alexandria database"}, "values": {"unscreened_plasma_energy_of_free_electrons_eV": 3.96, "least_unscreened_plasma_energy_over_polarisations_eV": 3.0, "polarisation_of_plasmon_and_onset": "along c", "lowest_plasmon_eV": 15.19, "interband_onset_eV": null, "reflectance_percent": {"450 nm": 47, "550 nm": 49, "633 nm": 57, "650 nm": 57}, "permittivity_at_633_nm": {"ε1": -4.3, "ε2": 16}, "interband_ε2": {"0.5 eV": 61, "0.75 eV": 49, "1 eV": 44, "1.25 eV": 32, "1.5 eV": 25, "2 eV": 16, "3 eV": 13, "5 eV": 10}, "plasmonic_quality_−ε1/ε2_at_633_nm": 0.27, "colour_CIELAB": {"L*": 77, "a*": 4, "b*": 4, "C*": 6}, "sunlight_absorbed_by_an_opaque_piece_percent": 40, "daylight_through_a_10_nm_film_percent": 31, "width_of_hyperbolic_range_eV": 0.0, "absorption_of_a_small_sphere_in_water_um2_per_um3": {"400 to 700 nm": 18, "700 to 1350 nm": 4.8}, "mean_interband_ε2_from_800_to_2500_nm": 41}, "ground_state": {"method": "r²SCAN", "program": "dft", "energy_above_hull_meV_per_atom": 27, "magnetic_order": "none"}, "notes_on_the_results": {"notes": ["The free electrons' plasma energy is 3.96 eV (4.2 along a, 3.0 along b and 4.5 along c). The plasmon is given for light polarised along c, where the crystal conducts best. That polarisation's ε₁ first rises through zero at 2.68 eV, but with an ε₂ of 12 that is too damped to count as a plasmon. The lowest zero that is sharp, or has little loss, is the plasmon at 15.19 eV.", "For light polarised along c, the ε₂ of the transitions between bands is already over 1 at 0.3 eV, the lowest energy that is looked at, so no onset is given. A clear window, in which it stays under 1 just above the plasmon, is looked for only where the plasmon lies under 5 eV.", "At 633 nm, by axis, ε is −2.0 + 16i along a, −1.7 + 17i along b and −9.3 + 16i along c. Depending on the polarisation, it reflects 52% along a, 53% along b and 64% along c, a contrast of 12 points.", "The absorption of a small sphere of it in water has no strong, clear peak between 0.5 and 5 eV, but rises to 48 μm² per μm³ by 5 eV. The sphere's plasmon needs ε₁ near −3.5 and a small ε₂.", "From 2.18 eV to 4.07 eV, ε₁ is negative for one polarisation and positive for another, and that is the widest of several such stretches. But to count as hyperbolic it has to be larger in size than ε₂ in both, and no such range is 0.05 eV wide. Within that stretch it comes nearest at 2.36 eV, where ε is 4.2 + 13i along a, −0.32 + 17i along b and −3.9 + 12i along c."]}, "run_times": {"this_property": ["r²SCAN single point with independent-particle optics (14 atoms, 288 k-points, 72-point k-mesh for the optics, 202 bands, k·p interpolation between the k-points): 4.1 min on 4 vCPUs (Intel Xeon)."]}}